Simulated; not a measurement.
{"formula": "TlPbTeI", "space_group": "R3m", "property": "electric field gradients and quadrupole couplings", "method": {"name": "r²SCAN+rVV10", "program": "dft", "known_error": "In our tests on 74 crystals, 83 quadrupole couplings of various elements lay typically 10% from the measured ones, and within 25% four times in five, though small ones can be far off."}, "notes": ["The gradients are for atoms at rest. Vzz is the tensor's principal value of largest size. A coupling is the size of eQVzz/h, for the isotope's tabulated quadrupole moment Q (Stone, IAEA, INDC(NDS)-0833, 2021).", "Spin–orbit coupling is left out, which can move the gradients at and beside Tl, Pb, Te and I. In our tests it moved some heavy elements' by next to nothing, and Bi's in Bi₂Se₃ by over half.", "We haven't compared a gradient at Tl and Pb with measurement, so the known error doesn't cover it.", "The remaining notes are on the crystal's structure and ground state.", "The ground state's two gaps alone don't show whether spin–orbit coupling has inverted the bands.", "Without spin–orbit coupling, the gap in r²SCAN+rVV10 of a compound of Pb, Bi or Po can be far wider than the real one, as it is in PbTe and Bi₂Te₃.", "With spin–orbit coupling a gap in r²SCAN+rVV10 is usually too narrow, unless the bands are inverted, so it needn't be nearer the real one than the gap without."], "values": {"sites": {"Tl": {"Vzz_1e21_V_per_m2": -5.05, "asymmetry": 0.0}, "Pb": {"Vzz_1e21_V_per_m2": 3.07, "asymmetry": 0.0}, "Te": {"Vzz_1e21_V_per_m2": -5.22, "asymmetry": 0.0}, "I": {"Vzz_1e21_V_per_m2": 8.3, "asymmetry": 0.0, "Vzz_axis": "along c", "isotope": "127I", "quadrupole_coupling_size_MHz": 138, "highest_NQR_line_MHz": 41.4}}}, "structure": {"cell": {"a": 4.586, "c": 25.068}, "sites": [["Tl", "3a", 0, 0, 0], ["Pb", "3a", 0, 0, 0.1818], ["Te", "3a", 0, 0, 0.582], ["I", "3a", 0, 0, 0.7614]], "relaxed_in": "r²SCAN+rVV10", "starting_structure": "a calculated one from the Alexandria database"}, "ground_state": {"method": "r²SCAN+rVV10", "program": "dft", "energy_above_hull_meV_per_atom": 51, "magnetic_order": "none"}, "notes_on_the_results": {"notes": ["By Löwdin's projections, I's p orbital along the axis of Vzz holds 1.71 electrons, and the two across it 1.77 each on average. These counts move charge from anions to cations, so they compare only between sites with like neighbours, and to about 0.03 electron. In our tests an imbalance of under 0.2 electron followed the gradient poorly."]}, "run_times": {"this_property": ["r²SCAN+rVV10 single point with electric field gradients (4 atoms, 256 k-points): 17 s on 4 vCPUs (Intel Xeon).", "r²SCAN+rVV10 single point (4 atoms, 256 k-points): 19 s on 4 vCPUs (Intel Xeon).", "Together these used 2.4 vCPU-minutes."]}}